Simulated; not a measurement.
{"formula": "HfPd6Ge", "space_group": "Cmmm", "property": "optical response and colour of a metal", "method": {"name": "r²SCAN", "program": "dft", "known_error": "In our tests on 21 metals, its reflectance near 633 nm missed the measured one by 4 percentage points in the median, but by 19 to 28 in copper, TiN and AuAl₂, and in an earlier test by 38 in VN."}, "notes": ["The spectrum is that of independent particles, without local fields or spin–orbit coupling. The free electrons' damping isn't calculated, but taken as 0.1 eV. The transitions between bands are smeared by 0.1 eV, and their lifetimes, which would smooth peaks and dips, are left out.", "A reflectance is a flat surface's at normal incidence, and the colour is that of its mirror reflection in daylight. They and ε are means over polarisations. The film is free-standing and has that mean ε, and the sunlight is AM1.5G. The sphere is far smaller than the wavelength, and a value for a range is a mean over photon energy. The dip is the lowest clear local minimum from 390 to 750 nm, and its place is only rough.", "The lowest plasmon is taken as the first energy at which ε₁ rises through zero with an ε₂ under 2, or under 5 if that zero is sharp. The strongest peak of energy loss can lie far higher. Over 8 eV ε₁ often grazes zero, so the plasmon can be many eV wide, and another zero could have counted. Its energy hasn't been tested against measurement."], "structure": {"cell": {"a": 7.614, "b": 8.111, "c": 3.981}, "sites": [["Hf", "2a", 0, 0, 0], ["Pd", "4e", 0.25, 0.25, 0], ["Pd", "4h", 0.2778, 0, 0.5], ["Pd", "4j", 0, 0.2259, 0.5], ["Ge", "2b", 0.5, 0, 0]], "relaxed_in": "r²SCAN", "starting_structure": "a calculated one from the Alexandria database"}, "values": {"unscreened_plasma_energy_of_free_electrons_eV": 2.9, "least_unscreened_plasma_energy_over_polarisations_eV": 2.71, "polarisation_of_plasmon_and_onset": "along a", "lowest_plasmon_eV": 10.34, "interband_onset_eV": null, "reflectance_percent": {"450 nm": 60, "550 nm": 56, "633 nm": 57, "650 nm": 57}, "permittivity_at_633_nm": {"ε1": 4.8, "ε2": 29}, "dip_in_reflectance": {"wavelength_nm": 550, "reflectance_percent": 56}, "interband_ε2": {"0.5 eV": 28, "0.75 eV": 26, "1 eV": 30, "1.25 eV": 29, "1.5 eV": 39, "2 eV": 28, "3 eV": 19, "5 eV": 7.6}, "colour_CIELAB": {"L*": 80, "a*": 1, "b*": -3, "C*": 3}, "sunlight_absorbed_by_an_opaque_piece_percent": 42, "daylight_through_a_10_nm_film_percent": 16, "width_of_hyperbolic_range_eV": 0.0, "absorption_of_a_small_sphere_in_water_um2_per_um3": {"400 to 700 nm": 10, "700 to 1350 nm": 3.0}, "mean_interband_ε2_from_800_to_2500_nm": 30}, "ground_state": {"method": "r²SCAN", "program": "dft", "energy_above_hull_meV_per_atom": 69, "magnetic_order": "none"}, "notes_on_the_results": {"notes": ["The free electrons' plasma energy is 2.90 eV (3.2 along a, 2.8 along b and 2.7 along c). The plasmon is given for light polarised along a, where the crystal conducts best. That polarisation's ε₁ first rises through zero at 0.39 eV, but with an ε₂ of 53 that is too damped to count as a plasmon. The lowest zero that is sharp, or has little loss, is the plasmon at 10.34 eV.", "Up to 8 eV, the mean ε₂ of the transitions between bands has a local peak of 39 at 1.5 eV. For light polarised along a, the ε₂ of the transitions between bands is already over 1 at 0.3 eV, the lowest energy that is looked at, so no onset is given. A clear window, in which it stays under 1 just above the plasmon, is looked for only where the plasmon lies under 5 eV.", "At 633 nm, by axis, ε is −2.3 + 37i along a, 11 + 28i along b and 5.4 + 23i along c. Depending on the polarisation, it reflects 64% along a, 55% along b and 53% along c, a contrast of 11 points.", "The absorption of a small sphere of it in water has no strong, clear peak between 0.5 and 5 eV, but rises to 66 μm² per μm³ by 5 eV. The sphere's plasmon needs ε₁ near −3.5 and a small ε₂.", "From 1.92 eV to 2.58 eV, ε₁ is negative for one polarisation and positive for another, and that is the widest of several such stretches. But to count as hyperbolic it has to be larger in size than ε₂ in both, and no such range is 0.05 eV wide. Within that stretch it comes nearest at 2.16 eV, where ε is −4.1 + 28i along a, 8.9 + 29i along b and 8.5 + 22i along c."]}, "run_times": {"this_property": ["r²SCAN single point with independent-particle optics (8 atoms, 512 k-points, 148 bands, k·p interpolation between the k-points): 2.5 min on 4 vCPUs (AMD EPYC)."]}}